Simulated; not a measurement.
{"formula": "SiN2", "space_group": "Pa-3", "property": "point defect", "of": {"defect": "C on N's site"}, "method": {"name": "r²SCAN supercell at one k-point, searched from several starting structures in PBEsol, corrected for its size, and set against HSE06's band edges", "program": "VASP 6.6.1, with our DFT code for the band edges and the permittivity, and pydefect 0.10.1 for the correction", "known_error": "Twenty-four acceptors' levels were 0.26 eV from measured ones on average, and mostly too deep; formation energies were 0.5 eV off for Schottky and Frenkel pairs, nearly all in halides, and a like calculation of neutral oxygen vacancies was 0.8 eV off."}, "notes": ["Charges from +3 to −1 were calculated, in a supercell of 108 atoms whose images lie 9.9 Å apart. There, at one mean-value k-point, away from Γ, VASP relaxed twelve defect structures with PBEsol, and then, with r²SCAN, the best at each charge that the defect held. A relaxation stops, often at its first step in the second functional, once it is predicted to gain under 4 meV more in the first or 8 meV in the second, and that gain is counted. One that runs out of steps may have up to 50 meV left. The size correction (after Kumagai and Oba) uses a static permittivity of 10.7.", "Each charge's spin was chosen in PBEsol, at a k-point that splits degenerate levels, so a higher one may be the true one. Only the nearest neighbours are listed, so longer bonds may be left out. HSE06 often makes so wide a gap too narrow, by a few tenths of an eV or, in the widest, by over 2 eV, so levels may lie further from one edge or both than is given, and one just inside the true gap may be missed. The edges' error also passes into the formation energies of charged states, and of those with a shallow or localised carrier.", "The remaining notes are on the crystal's structure and ground state.", "The gap in r²SCAN is typically 20 to 30% too narrow, by our tests."], "caution": "Some of these results are doubtful; see the notes after them.", "values": {"host_band_gap_eV": 6.73, "stable_charges": null, "transition_levels": [{"charges": "+1/0", "above_valence_band_eV": null, "below_conduction_band_eV": null}, {"charges": "0/-1", "above_valence_band_eV": 1.32, "below_conduction_band_eV": 5.42}], "formation_energy_with_fermi_level_at_valence_band_top_eV": {"+1": null, "0": 3.14, "-1": 4.45}, "formation_energy_with_fermi_level_in_mid_gap_eV": 1.09, "growth_for_these_energies": {"chemical_potentials_from_elements_at_0_K_eV": {"C": 0.0, "N": 0.0}, "in_equilibrium_with": ["the phases into which the crystal would decompose, in its place", "elemental C", "solid Si₃N₄ from the Materials Project"]}, "unpaired_electrons": {"+1": 2, "0": 1, "-1": 0}, "capture_of_a_carrier": {"charge_before": 0, "captures": "electron", "zero_phonon_line_eV": 5.42, "relaxation_energy_eV": 0.67, "mean_phonon_energy_meV": 100, "huang_rhys_factor": null, "classical_barrier_to_nonradiative_capture_eV": null, "emission_peak_if_radiative_eV": 4.75, "emission_width_at_300_K_eV": 0.62}}, "structure": {"cell": {"a": 4.44}, "sites": [["Si", "4a", 0, 0, 0], ["N", "8c", 0.4043, 0.4043, 0.4043]], "relaxed_in": "r²SCAN", "starting_structure": "a calculated one from the Open Quantum Materials Database"}, "ground_state": {"method": "r²SCAN", "program": "our DFT code", "energy_above_hull_meV_per_atom": 375, "magnetic_order": "none"}, "notes_on_the_results": {"notes": ["Aligned by the mean electrostatic potential, HSE06's valence-band top lies 0.67 eV below r²SCAN's, and its conduction-band bottom 0.30 eV above r²SCAN's, whose gap is 5.76 eV with the supercell's settings. Unless it is said below, a deep level stays put while those edges move, so its depth changes by that edge's shift.", "At a charge of −1, it has 1 N at 1.49 Å, where N had 1 N at 1.47 Å. At a charge of 0, with one unpaired electron and 37% of the atoms' spin on one C, it has 1 N at 1.44 Å, where N had 1 N at 1.47 Å. At a charge of +1, with two unpaired electrons and 35% of the atoms' spin on one C, it has 1 N at 1.38 Å, where N had 1 N at 1.47 Å. At a charge of +3, it has 1 N at 1.28 Å, where N had 1 N at 1.47 Å.", "By these energies the crystal can't form from N₂ at 1000 K and 1 bar (−1.03 eV for N), so, of the growths that its competing phases allow, the one that needs the least of that gas is taken, whether or not it is the best. These energies put the crystal 372 meV per atom above its competing phases of other formulas, so it is taken as level with them, which narrows the chemical potentials' range or fixes them.", "At a charge of 0 the defect can capture an electron from the conduction-band bottom, which frees 5.42 eV. The atoms then move, by 0.7 amu^½ Å in mass-weighted distance, and give 0.67 eV to phonons, so the emission peaks at 4.75 eV. Of that relaxation, 0.20 eV is the correction for the cell's size, mostly for the ions' polarisation beyond it. The motion and its forces are only those within the cell. By the forces that set off that motion, the phonons' mean energy is 100 meV. That makes the band 0.61 eV wide at half its height in the cold, and 0.62 eV at 300 K. The classical barrier to capture and the Huang–Rhys factor are too sensitive to the small forces that were left on the initial structure to be given. Any error in HSE06's gap passes into these energies. Stiff modes rule the phonons' mean energy, so a Huang–Rhys factor made from it would be a lower bound. The electron is taken from its band's edge, though by this method it first traps itself in this crystal, by 2.71 eV, which would lower the zero-phonon line by as much. In our tests in GaN, this method's emission peaks were 0.15 to 0.9 eV too low.", "This method gives each carrier all of its band edge's move from r²SCAN to HSE06, or none of it, though a carrier may really take a part. Carriers that several atoms near the defect share are given none, which may leave the calculated state too low at a charge of +3, +2, +1 and 0. Carriers in a wide orbital are given all of it, which raises the calculated state by 0.7 eV at a charge of +2, and may be too much. So the energy at a charge of +3, +2 or +1 turns on that, and isn't settled. That leaves the list of stable charges and the levels (+3/+1) and (+1/0) unsettled.", "At a charge of +3, but for the move of the valence-band top to HSE06's, holes are bound hardly more deeply than in the perfect crystal, if at all, and may lie on the host. So that charge isn't counted. The charge +2 misses being stable by 0.49 eV. But its hole is taken to move with the valence-band top from r²SCAN to HSE06, which adds 0.67 eV, while those at +3 aren't, in much the same structure. So it may be stable, and its energy and levels aren't settled. Whether a charge more positive than +1 is stable isn't known, since that turns on an energy that this method can't give.", "These numbers aren't settled, and are only for information. The charges that came out stable are +3, +1, 0 and −1. With the Fermi level at the valence-band top, the formation energy came out at 2.22 eV at a charge of +3, 2.75 eV at +2 and 2.30 eV at +1. Counted from the valence-band top, the runs put the level (+3/+1) at 0.04 eV and the level (+1/0) at 0.84 eV.", "With the Fermi level less than 2.28 eV below the conduction-band bottom its energy is below zero, so it would form until it had pushed the Fermi level back. No growth is in equilibrium with so unstable a crystal. Its own atoms' chemical potentials are on average 0.37 eV higher than those that are used, and one element's may be several times that, which would shift the formation energies, but not the levels."]}, "run_times": {"this_property": ["Our DFT code, r²SCAN single point (12 atoms, 5×5×5 k-mesh): 6 s on 4 vCPUs (AMD EPYC).", "Our DFT code, HSE06 single point with band energies (12 atoms, 54 k-points, bands at 4 k-points): 14 s on 16 vCPUs (AMD EPYC).", "Our DFT code, r²SCAN single point with band energies (12 atoms, 250 k-points, bands at 4 k-points): 3 s on 4 vCPUs (AMD EPYC).", "Our DFT code, r²SCAN DFPT Γ-point phonons, permittivity and Born charges with their ground state (12 atoms, 5×5×5 k-mesh, 5×5×5 k-mesh for the density and further k-points of its own for the field's response): 8 s on 16 vCPUs (AMD EPYC).", "pydefect, finite-size charge corrections, 28 runs: 2 to 5 s each on 4 vCPUs (AMD EPYC), summing to 87 s.", "Its runs, timed or not, include those on the perfect crystal, and any on an element, but not those behind its hull of competing phases."]}}